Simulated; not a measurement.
{"formula": "Mg2HfPd9", "space_group": "P4/mmm", "property": "Bader charges", "method": {"name": "r²SCAN, with Bader's analysis of the density", "program": "our DFT code", "known_error": "In our tests on over 100 crystals, our DFT code's and VASP's mean charges of an element differed by 0.01 e in the median, and by about 0.3 e at most, in perchlorates, where our DFT code's match a calculation with all the electrons."}, "notes": ["A Bader charge is not an oxidation state: in a salt it's usually smaller, and in an alloy it also counts how the atoms share the space.", "Our own script averages the atoms' charges, and gives any maximum of the density on a bond between two like atoms of a non-metal or metalloid to those atoms.", "Electrons between the atoms, as in an electride, count as an atom's unless the density has a maximum there.", "The values leave out spin–orbit coupling."], "values": {"mean_charges_e": {"Mg": 1.61, "Hf": 1.86, "Pd": -0.57}, "mean_basin_volumes_Å3": {"Mg": 5.5, "Hf": 12.2, "Pd": 18.0}}, "structure": {"cell": {"a": 3.957, "c": 11.825}, "sites": [["Mg", "2g", 0, 0, 0.3366], ["Hf", "1a", 0, 0, 0], ["Pd", "1c", 0.5, 0.5, 0], ["Pd", "2e", 0, 0.5, 0.5], ["Pd", "2h", 0.5, 0.5, 0.3327], ["Pd", "4i", 0, 0.5, 0.1665]], "relaxed_in": "r²SCAN", "starting_structure": "a calculated one from the Alexandria database"}, "ground_state": {"method": "r²SCAN", "program": "our DFT code", "energy_above_hull_meV_per_atom": 10, "magnetic_order": "none"}, "run_times": {"this_property": ["Our DFT code, r²SCAN single point with Bader charges (12 atoms, 486 k-points): 31 s on 4 vCPUs (AMD EPYC)."]}}